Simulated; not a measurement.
{"formula": "Y[B(OH)4](SO4)·2H2O", "space_group": "P-1", "property": "orbital make-up of the electronic states", "method": {"name": "r²SCAN+rVV10, with Löwdin's projections of the states", "program": "our DFT code", "known_error": "In our tests on 61 crystals, our DFT code and VASP agreed within 0.05 eV on a centre and 1 point on a share nine times in ten, but another choice of orbitals often changes a share by 10 to 60% of itself, and typically moves a centre by 0.1 eV, or by 0.3 for an early metal's d and 0.7 for a metal's p."}, "notes": ["Our DFT code projects the states on free atoms' orbitals, made orthogonal by Löwdin's method, and our own script averages over energy, so counts and shares are approximate.", "A shell's centre is the mean energy of the middle 80% of its filled states, over all its element's atoms, and its marks are the means around their 10% and 90% points. Its count includes its share of the bonds, so a formally empty shell has one too.", "What a shell has below the lowest energy that is counted, as in the 2s bands of N, O and F, is left out, so its count can be short.", "Energies are from the valence-band top, and states are counted down to −12 eV. A shell may have gaps between its marks, so its centre is a mean and needn't be a level. Weight in a distant band can pull a mark far out, and the centre too.", "The shares of the highest filled and the lowest empty state are means over any states that are degenerate with them. Those within 0.3 eV can differ, since a flatter band nearby can outweigh that state.", "The d shell of Y is wide enough to take in part of the neighbours' states, so its weight in the filled states can be too high.", "The remaining notes are on the crystal's structure and ground state.", "The gap in r²SCAN+rVV10 is typically 20 to 30% too narrow, by our tests."], "caution": "Some of these results are doubtful; see the notes after them.", "structure": {"cell": {"a": 5.919, "b": 6.806, "c": 9.979, "alpha": 80.08, "beta": 76.42, "gamma": 88.35}, "sites": [["Y", "2i", 0.0824, 0.3206, 0.2805], ["H", "2i", 0.1838, 0.8024, 0.1169], ["H", "2i", 0.2152, 0.7347, 0.9125], ["H", "2i", 0.2386, 0.4085, 0.962], ["H", "2i", 0.2659, 0.0034, 0.0191], ["H", "2i", 0.4165, 0.7181, 0.5203], ["H", "2i", 0.428, 0.2674, 0.0135], ["H", "2i", 0.4694, 0.6192, 0.2878], ["H", "2i", 0.5012, 0.0365, 0.302], ["B", "2i", 0.4139, 0.6628, 0.7307], ["S", "2i", 0.127, 0.2018, 0.6504], ["O", "2i", 0.016, 0.34, 0.7463], ["O", "2i", 0.0189, 0.0041, 0.7095], ["O", "2i", 0.0834, 0.2724, 0.5114], ["O", "2i", 0.2054, 0.638, 0.8508], ["O", "2i", 0.2633, 0.3018, 0.0375], ["O", "2i", 0.2877, 0.8604, 0.0279], ["O", "2i", 0.3112, 0.6743, 0.6108], ["O", "2i", 0.3797, 0.1934, 0.643], ["O", "2i", 0.4246, 0.5033, 0.2549], ["O", "2i", 0.441, 0.1671, 0.2713]], "relaxed_in": "r²SCAN+rVV10", "starting_structure": "a calculated one from the Open Quantum Materials Database"}, "values": {"filled_shells": {"Y 4d": {"electrons_per_atom": 1.1, "centre_eV": -3.55, "lower_mark_eV": -7.4, "upper_mark_eV": -1.0}, "H 1s": {"electrons_per_atom": 0.4, "centre_eV": -6.45, "lower_mark_eV": -8.0, "upper_mark_eV": -4.0}, "B 2p": {"electrons_per_atom": 1.1, "centre_eV": -5.09, "lower_mark_eV": -7.7, "upper_mark_eV": -3.3}, "S 3p": {"electrons_per_atom": 1.2, "centre_eV": -6.08, "lower_mark_eV": -6.7, "upper_mark_eV": -3.6}, "O 2p": {"electrons_per_atom": 4.9, "centre_eV": -3.02, "lower_mark_eV": -7.1, "upper_mark_eV": -0.4}}, "shares_within_0.3_eV_of_the_valence_band_top_percent": {"O 2p": 99, "the rest": 1}, "shares_within_0.3_eV_of_the_conduction_band_bottom_percent": {"H 1s": 36, "Y 4d": 8, "O 2p": 4, "the rest": 52}, "shares_of_the_highest_filled_state_percent": {"O 2p": 99, "the rest": 1}, "shares_of_the_lowest_empty_state_percent": {"H 1s": 37, "Y 4d": 4, "O 2p": 3, "the rest": 57}}, "ground_state": {"method": "r²SCAN+rVV10", "program": "our DFT code", "energy_above_hull_meV_per_atom": 0, "magnetic_order": "none"}, "notes_on_the_results": {"notes": ["The rest of the states lies in shells that aren't named, such as most elements' outer s, or in no orbital, as between the atoms. At the conduction-band bottom it is so large that the named shells are a poor description. Most metals' empty p shells aren't projected on, so their neighbours' counts and shares take in part of that weight."]}, "run_times": {"this_property": ["Our DFT code, r²SCAN+rVV10 single point with density of states (42 atoms, 60 k-points, 540-point k-mesh for the density of states): 2.2 min on 16 vCPUs (Intel Xeon)."]}}